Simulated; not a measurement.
{"formula": "MnGeTeO6", "space_group": "P312", "property": "electronic permittivity and Born charges", "method": {"name": "HSE06 perturbation theory, with the ions held, on the structure from r²SCAN+U (U = 1.7 eV on Mn), in its magnetic order and averaged over that order's domains", "program": "dft", "known_error": "In our tests of HSE06 on 15 magnetic insulators, beside four in which it gave no value or didn't finish, the electronic permittivity was typically 6% from the measured one, and no crystal's mean error was much over 10%, except in two compounds of Eu, whose values were 20 and 51% too high."}, "notes": ["The indices and the reflectance, at normal incidence, hold well below the gap and above the vibrations, and the polarisability is by Clausius and Mossotti's relation. A single permittivity is a mean over directions, and the single index and the reflectance follow from the mean electronic permittivity. The principal indices are listed lowest first, and the birefringence is their spread.", "Tensors have x along a and y in the plane of a and b, and a Born tensor is that of the atom at its site's listed position, with a row for each direction of the field.", "The structure's stability wasn't tested in HSE06.", "The values leave out spin–orbit coupling.", "The remaining notes are on the crystal's structure and ground state.", "In our tests on oxides of divalent Mn or Ni, the gap in r²SCAN with a U was mostly too narrow, by up to 1.8 eV.", "r²SCAN+U can choose the wrong magnetic order, or give one to a crystal that really has none."], "values": {"electronic_permittivity": 3.63, "refractive_index": 1.91, "principal_refractive_indices": [1.805, 1.954, 1.954], "birefringence": 0.149, "reflectance_below_the_gap": 0.097, "electronic_polarisability_Å3_per_formula_unit": 11.4, "electronic_permittivity_tensor": [[3.82, 0, 0], [0, 3.82, 0], [0, 0, 3.26]], "born_charges_e": [{"site": "Mn", "mean": 2.69, "tensor": [[2.54, 0, 0], [0, 2.54, 0], [0, 0, 3.0]]}, {"site": "Ge", "mean": 3.87, "tensor": [[4.49, 0, 0], [0, 4.49, 0], [0, 0, 2.62]]}, {"site": "Te", "mean": 4.85, "tensor": [[5.4, 0, 0], [0, 5.4, 0], [0, 0, 3.76]]}, {"site": "O", "mean": -1.9, "tensor": [[-2.27, -0.28, -0.2], [-0.23, -1.87, 0.39], [-0.29, 0.41, -1.56]]}]}, "structure": {"cell": {"a": 5.012, "c": 4.697}, "sites": [["Mn", "1a", 0, 0, 0], ["Ge", "1d", "1/3", "2/3", 0.5], ["Te", "1f", "2/3", "1/3", 0.5], ["O", "6l", 0.0045, 0.3655, 0.7235]], "relaxed_in": "r²SCAN+U (U = 1.7 eV on Mn)", "starting_structure": "a calculated one from the Open Quantum Materials Database"}, "ground_state": {"method": "r²SCAN+U", "program": "dft", "energy_above_hull_meV_per_atom": 0, "magnetic_order": "antiferromagnetic"}, "run_times": {"this_property": ["HSE06 single point (36 atoms, 12 k-points, spin-polarised): 78 s on 16 vCPUs (AMD EPYC).", "HSE06 DFPT permittivity and Born charges with their ground state (36 atoms, 12 k-points, further k-points of its own for the field's response, spin-polarised): 12 min on 32 vCPUs (Intel Xeon).", "Together these used 7.0 vCPU-hours."]}}